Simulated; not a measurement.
{"formula": "Y6Ag3Al", "space_group": "P2_1/m", "property": "electric field gradients and quadrupole couplings", "method": {"name": "r²SCAN", "program": "dft", "known_error": "In our tests on 74 crystals, 83 quadrupole couplings of various elements lay typically 10% from the measured ones, and within 25% four times in five, though small ones can be far off."}, "notes": ["The gradients are for atoms at rest. Vzz is the tensor's principal value of largest size. A coupling is the size of eQVzz/h, for the isotope's tabulated quadrupole moment Q (Stone, IAEA, INDC(NDS)-0833, 2021). A site's number counts its element's sites in the structure's order."], "caution": "Some of these results are doubtful; see the notes after them.", "structure": {"cell": {"a": 9.11, "b": 5.02, "c": 11.703, "beta": 103.51}, "sites": [["Y", "2e", 0.0168, 0.25, 0.1138], ["Y", "2e", 0.1435, 0.25, 0.7085], ["Y", "2e", 0.3631, 0.25, 0.3532], ["Y", "2e", 0.6151, 0.25, 0.1672], ["Y", "2e", 0.6468, 0.25, 0.8923], ["Y", "2e", 0.7632, 0.25, 0.4828], ["Ag", "2e", 0.0394, 0.25, 0.3781], ["Ag", "2e", 0.2776, 0.25, 0.9685], ["Ag", "2e", 0.8405, 0.25, 0.7368], ["Al", "2e", 0.4469, 0.25, 0.6364]], "relaxed_in": "r²SCAN", "starting_structure": "a calculated one from the Alexandria database"}, "values": {"sites": {"Y1": {"Vzz_1e21_V_per_m2": -2.9, "asymmetry": 0.48}, "Y2": {"Vzz_1e21_V_per_m2": -1.91, "asymmetry": 0.77}, "Y3": {"Vzz_1e21_V_per_m2": 2.77, "asymmetry": 0.02}, "Y4": {"Vzz_1e21_V_per_m2": -2.25, "asymmetry": 0.44}, "Y5": {"Vzz_1e21_V_per_m2": 2.76, "asymmetry": 0.71}, "Y6": {"Vzz_1e21_V_per_m2": -4.43, "asymmetry": 0.4}, "Ag1": {"Vzz_1e21_V_per_m2": 4.47, "asymmetry": 0.42}, "Ag2": {"Vzz_1e21_V_per_m2": 4.29, "asymmetry": 0.75}, "Ag3": {"Vzz_1e21_V_per_m2": 10.8, "asymmetry": 0.9}, "Al": {"Vzz_1e21_V_per_m2": 0.97, "asymmetry": 0.11, "Vzz_axis": "at 64° to its shortest bond (to Y)", "isotope": "27Al", "quadrupole_coupling_size_MHz": 3.44, "highest_NQR_line_MHz": 1.03}}}, "ground_state": {"method": "r²SCAN", "program": "dft", "energy_above_hull_meV_per_atom": 54, "magnetic_order": "none"}, "notes_on_the_results": {"notes": ["By Löwdin's projections, Al's p orbital along the axis of Vzz holds 0.87 electrons, and the two across it 0.93 each on average. These counts move charge from anions to cations, so they compare only between sites with like neighbours, and to about 0.03 electron. In our tests an imbalance of under 0.2 electron followed the gradient poorly.", "At Y1, Y2, Y3, Y4, Y5, Y6, Ag1, Ag2 and Ag3, a coarser mesh of k-points may change the gradient by up to a quarter, or by 0.04 × 10²¹ V/m² where it is small.", "Where the asymmetry is near 1, Vzz's sign and axis say little."]}, "run_times": {"this_property": ["r²SCAN single point with electric field gradients, 2 runs (20 atoms): 20 s (168 k-points) and 43 s (360 k-points) on 16 vCPUs (Intel Xeon).", "r²SCAN single point (20 atoms, 168 k-points): 31 s on 16 vCPUs (Intel Xeon).", "Together these used 25 vCPU-minutes."]}}